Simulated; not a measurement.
{"formula": "BaMn4Se8", "space_group": "R-3m", "property": "magnetocrystalline anisotropy and orbital moments", "method": {"name": "r²SCAN with spin–orbit coupling, in the projected form, by second variation, summed by tetrahedra, without the spins' canting", "program": "dft", "known_error": "On 20 ferromagnetic metals in our tests, given their measured structures and orders, it had the measured easy direction for 16 and the anisotropy constant within a factor of two for 10, but another order can reverse its sign. r²SCAN has no unique form for spins that can tilt. On 60 random magnets with small cells, in the DFT code but with smearing, older PAW data and coarser k-meshes, the spin–orbit part in its multicollinear form, which we trust less, differed from the projected form's by a median of 21%, and had the other sign for 6."}, "notes": ["The anisotropy field is 2K/M, the magnetic hardness is √(K/μ₀M²), and the bound on the energy product is for a coercivity as large as that field.", "The anisotropy is for 0 K, and includes the dipolar energy. We haven't tested the orbital moments against measurements.", "An element's sites are numbered as they come in the structure.", "The remaining notes are on the crystal's structure and ground state.", "Without a U, r²SCAN+rVV10 can turn an insulating sulfide or selenide with moments into a metal, as r²SCAN did GaV₄S₈ in our tests, though most such metals had no gap in HSE06 either.", "r²SCAN+rVV10 can give a metal moments that are too large, or that the real one lacks, and can choose the wrong order."], "caution": "The crystal's structure or ground state is in some doubt; see the notes after the results.", "values": {"anisotropy_constant_MJ_per_m3": 0.23, "anisotropy_energy_meV_per_magnetic_atom": 0.13, "easy_axis": "c", "direction_is_clear_of_the_k_point_error": true, "anisotropy_field_T": 1.3, "magnetic_hardness_parameter": 1.18, "bound_on_the_energy_product_kJ_per_m3": 42, "spin_magnetisation_T": 0.46, "orbital_moments_μB": {"spins along c": {"Mn1": 0.026, "Mn2": 0.028, "Se1": 0.015, "Se2": 0.017}, "spins along a": {"Mn1": 0.021, "Mn2": 0.024, "Se1": 0.014, "Se2": 0.014}}}, "structure": {"cell": {"a": 7.259, "c": 23.353}, "sites": [["Ba", "3a", 0, 0, 0], ["Mn", "3b", 0, 0, 0.5], ["Mn", "9d", 0.5, 0, 0.5], ["Se", "6c", 0, 0, 0.2264], ["Se", "18h", 0.1658, 0.8342, 0.1059]], "relaxed_in": "r²SCAN+rVV10", "starting_structure": "a calculated one from the Alexandria database"}, "ground_state": {"method": "r²SCAN+rVV10", "program": "dft", "energy_above_hull_meV_per_atom": 74, "magnetic_order": "ferromagnetic", "kind_of_order_is_decided_in_this_method": false}, "notes_on_the_results": {"notes": ["Spin–orbit coupling is added to the collinear state by second variation. In r²SCAN the spin moments within atomic spheres are Mn1 3.87, Mn2 3.52, Se1 −0.16, Se2 −0.11 μB.", "The easy axis is c. Spins at right angles to it, along a, cost 0.130 meV per magnetic atom more, so K = 0.235 MJ/m³, to within about 0.033 from the k-points and how they are summed.", "In meV per magnetic atom, the energy along a less that along c is made of +0.238 from spin–orbit coupling in second variation with smearing, −0.034 from removing the smearing and −0.074 from the dipolar fields between the atoms (without a sample's shape). Half the change in each element's spin–orbit energy is Ba +0.006, Mn −0.036, Se +0.283. That splits what two elements cause together equally between them, and would add up to the first part if second order were exact.", "Orbital moments are means over a site's atoms, projected on orthogonalised (Löwdin) atomic orbitals, in second variation, and positive where parallel to the atom's spin.", "The dipolar part is summed over the spin density of the run without spin–orbit coupling. It leaves out each atom's field on itself, taking an atom to be all the points that lie nearest to it. With touching spheres as the atoms, it would be −0.073 meV per magnetic atom, in place of −0.074.", "In its projected form, r²SCAN sees the spin density only along the direction that is being tested, so a tilt of the spins away from that direction has no exchange field. Symmetry lets the spins cant when they lie along some of these directions. The projected form leaves out the energy of that canting, which can exceed the whole anisotropy, and reverse its sign.", "The finest k-mesh has 800 points. The directions' energies are summed on it by tetrahedra, which have no smearing but converge more slowly with the k-mesh. The density, the spin and orbital moments and the elements' shares have a Gaussian smearing of 0.1 eV. The PAW data and the cutoff, of 528 eV, are the defaults of the DFT code.", "The remaining notes are on the crystal's structure and ground state.", "The magnetic order is undecided, since the lowest states are too close to rank with confidence.", "The Mn ions lie on a symmetry axis and, by a rough count from the net moment, may have their d level partly filled. Uniform strains that split it led to no clearly lower state, but no run started from a Jahn–Teller distortion that alternates from ion to ion. So r²SCAN+rVV10 could have missed a gap that needs such a distortion, or an order of the orbitals or charges."]}, "run_times": {"this_property": ["r²SCAN single point (13 atoms, 100 k-points, spin-polarised): 1.7 min on 4 vCPUs (Intel Xeon).", "NumPy and SciPy, dipolar sum over the spin density: 27 s on 4 vCPUs (Intel Xeon).", "r²SCAN single point with force-theorem magnetic anisotropy, continued from the converged state (13 atoms, 100 k-points, 800-point k-mesh for the non-self-consistent bands, spin-polarised): 16 min on 4 vCPUs (Intel Xeon).", "Together these used 71 vCPU-minutes."]}}